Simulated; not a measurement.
{"series": "the step X• + HCl → X–Cl + H (X is the site's own atom), at the dangling bonds in a stack of SiO₂ on Si(110)", "what_changes": "the site", "about": "These values are gathered from the members' own records, and the series may have further members that aren't given here. A pair of members is compared in the methods that have both. The methods disagree on it if two put it in opposite orders, each by more than any stated margin, and it's otherwise too close to tell if one is within that margin. Signs are counted likewise. A percentage is null where the mean size is within the margin. Agreement between methods doesn't show that they're right.", "quantities": [{"quantity": "the reaction energy between the separated reactants and products, in eV", "methods_and_checks": ["Plane-wave PAW DFT, with waves that fade out about a cutoff of 510 eV and end at 561, the one k-point (¼, ¼, ¼) and 0.01 eV of Gaussian smearing. A learned potential proposed each route, and r²SCAN and HSE06 each relaxed its ends and its elastic band, unless a member's note says otherwise. The other hybrids are single points on HSE06's path, and the other functionals on r²SCAN's. Each member has its own lowest route, so the partner atoms can differ, as well as what the series changes. A route has a start and an end. Each is this route's own local minimum, with the reactants or the products side by side, and their lowest form can lie well under it. A site alone was relaxed once from the clean stack's structure, with no search for lower forms. Against 10 measured activation energies of H₂'s reaction with dangling bonds and of the H's loss, with zero-point terms, HSE06 was 0.35 eV off on average (16% of their size). That missed our marks, but beat predicting no change between like cases. The others' mean misses were: HISS 0.36 eV (17%), r²SCAN 0.39 eV (18%). At the Si and Ge of a channel, its barriers counted from H₂ in the gas were on average 0.33 eV too low (21%), and its energies to free an H atom 0.48 eV too high (18%). Some of the measured barriers count from H₂ dissolved in the oxide, which could move that first error by 0.1 eV (6%) either way. Those are all in Si, SiGe, SiC or SiO₂, and no other material's, passivant's or step's energy was checked."], "members": [{"member": "a dangling bond on Si, backed by three O, at H127, 4.3 Å into the amorphous SiO₂ from interface 2, Si(110) under SiO₂", "note": "In r²SCAN the start reacted as it relaxed, so it was relaxed again with Si126–Cl232 held apart, at about a learned potential's distance. It is no minimum, and energies that count from it depend on that distance. In r²SCAN the program warned that the band's barrier is doubtful. In r²SCAN no point of the path is higher than its start, which stands for the top. In r²SCAN the path from the start has to climb at least 0.28 eV out of a well past the top, which is more than its barrier. So no rate is given that way. In r²SCAN the path passes a well of at least 0.28 eV, so it is more than one step, and only one of its tops was climbed. In r²SCAN the path dips at least 0.09 eV under its end on that side of the top, so the barrier from that dip is higher. The hybrids' values are single points on r²SCAN's path.", "HSE06": -0.12, "HISS": -0.27, "LC-ωPBE": -0.2, "r²SCAN": -0.22, "r²SCAN+rVV10": -0.43, "RPBE": 0.53}, {"member": "a dangling bond on Si, backed by three Si (a centre of the Pb family), at H121, 0.9 Å into the Si from interface 1, Si(110) under SiO₂", "note": "In HSE06 and r²SCAN the H that is given off ends bonded to Si112, and not as a free atom.", "HSE06": 0.83, "HISS": 0.71, "LC-ωPBE": 0.69, "r²SCAN": 0.72, "r²SCAN+rVV10": 0.5, "RPBE": 1.32}, {"member": "a dangling bond on Si, backed by two O and one Si, at H123, 1.4 Å into the amorphous SiO₂ from interface 1, Si(110) under SiO₂", "HSE06": 0.5, "HISS": 0.35, "LC-ωPBE": 0.35, "r²SCAN": 0.39, "r²SCAN+rVV10": 0.17, "RPBE": 1.09}], "agreement": {"margin": 0.05, "all methods": {"on_each_member's_sign": {"agree": 2, "disagree": 1}, "on_each_pair's_order": {"agree": 3, "disagree": 0}}, "HISS against HSE06": {"on_each_member's_sign": {"agree": 3, "disagree": 0}, "on_each_pair's_order": {"agree": 3, "disagree": 0}, "mean_difference": -0.14, "mean_absolute_difference_as_percent_of_the_mean_size": 29.0, "mean_absolute_difference_in_changes_between_members_as_percent_of_their_mean_size": 3.2}, "LC-ωPBE against HSE06": {"on_each_member's_sign": {"agree": 3, "disagree": 0}, "on_each_pair's_order": {"agree": 3, "disagree": 0}, "mean_difference": -0.123, "mean_absolute_difference_as_percent_of_the_mean_size": 25.5, "mean_absolute_difference_in_changes_between_members_as_percent_of_their_mean_size": 7.4}, "r²SCAN against HSE06": {"on_each_member's_sign": {"agree": 3, "disagree": 0}, "on_each_pair's_order": {"agree": 3, "disagree": 0}, "mean_difference": -0.107, "mean_absolute_difference_as_percent_of_the_mean_size": 22.1, "mean_absolute_difference_in_changes_between_members_as_percent_of_their_mean_size": 1.1}, "r²SCAN+rVV10 against HSE06": {"on_each_member's_sign": {"agree": 3, "disagree": 0}, "on_each_pair's_order": {"agree": 3, "disagree": 0}, "mean_difference": -0.323, "mean_absolute_difference_as_percent_of_the_mean_size": 66.9, "mean_absolute_difference_in_changes_between_members_as_percent_of_their_mean_size": 2.1}, "RPBE against HSE06": {"on_each_member's_sign": {"agree": 2, "disagree": 1}, "on_each_pair's_order": {"agree": 3, "disagree": 0}, "mean_difference": 0.577, "mean_absolute_difference_as_percent_of_the_mean_size": 119.3, "mean_absolute_difference_in_changes_between_members_as_percent_of_their_mean_size": 16.8}}}, {"quantity": "the barrier from the start, in eV", "methods_and_checks": ["Plane-wave PAW DFT, with waves that fade out about a cutoff of 510 eV and end at 561, the one k-point (¼, ¼, ¼) and 0.01 eV of Gaussian smearing. A learned potential proposed each route, and r²SCAN and HSE06 each relaxed its ends and its elastic band, unless a member's note says otherwise. The other hybrids are single points on HSE06's path, and the other functionals on r²SCAN's. Each member has its own lowest route, so the partner atoms can differ, as well as what the series changes. A route has a start and an end. Each is this route's own local minimum, with the reactants or the products side by side, and their lowest form can lie well under it. A site alone was relaxed once from the clean stack's structure, with no search for lower forms. Against 10 measured activation energies of H₂'s reaction with dangling bonds and of the H's loss, with zero-point terms, HSE06 was 0.35 eV off on average (16% of their size). That missed our marks, but beat predicting no change between like cases. The others' mean misses were: HISS 0.36 eV (17%), r²SCAN 0.39 eV (18%). At the Si and Ge of a channel, its barriers counted from H₂ in the gas were on average 0.33 eV too low (21%), and its energies to free an H atom 0.48 eV too high (18%). Some of the measured barriers count from H₂ dissolved in the oxide, which could move that first error by 0.1 eV (6%) either way. Those are all in Si, SiGe, SiC or SiO₂, and no other material's, passivant's or step's energy was checked."], "members": [{"member": "a dangling bond on Si, backed by three Si (a centre of the Pb family), at H121, 0.9 Å into the Si from interface 1, Si(110) under SiO₂", "note": "In HSE06 and r²SCAN the H that is given off ends bonded to Si112, and not as a free atom.", "HSE06": 0.27, "HISS": 0.31, "LC-ωPBE": 0.37, "r²SCAN": 0.18, "r²SCAN+rVV10": 0.17, "RPBE": 0.21}, {"member": "a dangling bond on Si, backed by two O and one Si, at H123, 1.4 Å into the amorphous SiO₂ from interface 1, Si(110) under SiO₂", "HSE06": 0.68, "HISS": 0.79, "LC-ωPBE": 0.88, "r²SCAN": 0.6, "r²SCAN+rVV10": 0.6, "RPBE": 0.49}], "agreement": {"margin": 0.05, "all methods": {"on_each_member's_sign": {"agree": 2, "disagree": 0}, "on_each_pair's_order": {"agree": 1, "disagree": 0}}, "HISS against HSE06": {"on_each_member's_sign": {"agree": 2, "disagree": 0}, "on_each_pair's_order": {"agree": 1, "disagree": 0}, "mean_difference": 0.075, "mean_absolute_difference_as_percent_of_the_mean_size": 15.8, "mean_absolute_difference_in_changes_between_members_as_percent_of_their_mean_size": 17.1}, "LC-ωPBE against HSE06": {"on_each_member's_sign": {"agree": 2, "disagree": 0}, "on_each_pair's_order": {"agree": 1, "disagree": 0}, "mean_difference": 0.15, "mean_absolute_difference_as_percent_of_the_mean_size": 31.6, "mean_absolute_difference_in_changes_between_members_as_percent_of_their_mean_size": 24.4}, "r²SCAN against HSE06": {"on_each_member's_sign": {"agree": 2, "disagree": 0}, "on_each_pair's_order": {"agree": 1, "disagree": 0}, "mean_difference": -0.085, "mean_absolute_difference_as_percent_of_the_mean_size": 17.9, "mean_absolute_difference_in_changes_between_members_as_percent_of_their_mean_size": 2.4}, "r²SCAN+rVV10 against HSE06": {"on_each_member's_sign": {"agree": 2, "disagree": 0}, "on_each_pair's_order": {"agree": 1, "disagree": 0}, "mean_difference": -0.09, "mean_absolute_difference_as_percent_of_the_mean_size": 18.9, "mean_absolute_difference_in_changes_between_members_as_percent_of_their_mean_size": 4.9}, "RPBE against HSE06": {"on_each_member's_sign": {"agree": 2, "disagree": 0}, "on_each_pair's_order": {"agree": 1, "disagree": 0}, "mean_difference": -0.125, "mean_absolute_difference_as_percent_of_the_mean_size": 26.3, "mean_absolute_difference_in_changes_between_members_as_percent_of_their_mean_size": 31.7}}}, {"quantity": "the reverse barrier, in eV", "methods_and_checks": ["Plane-wave PAW DFT, with waves that fade out about a cutoff of 510 eV and end at 561, the one k-point (¼, ¼, ¼) and 0.01 eV of Gaussian smearing. A learned potential proposed each route, and r²SCAN and HSE06 each relaxed its ends and its elastic band, unless a member's note says otherwise. The other hybrids are single points on HSE06's path, and the other functionals on r²SCAN's. Each member has its own lowest route, so the partner atoms can differ, as well as what the series changes. A route has a start and an end. Each is this route's own local minimum, with the reactants or the products side by side, and their lowest form can lie well under it. A site alone was relaxed once from the clean stack's structure, with no search for lower forms. Against 10 measured activation energies of H₂'s reaction with dangling bonds and of the H's loss, with zero-point terms, HSE06 was 0.35 eV off on average (16% of their size). That missed our marks, but beat predicting no change between like cases. The others' mean misses were: HISS 0.36 eV (17%), r²SCAN 0.39 eV (18%). At the Si and Ge of a channel, its barriers counted from H₂ in the gas were on average 0.33 eV too low (21%), and its energies to free an H atom 0.48 eV too high (18%). Some of the measured barriers count from H₂ dissolved in the oxide, which could move that first error by 0.1 eV (6%) either way. Those are all in Si, SiGe, SiC or SiO₂, and no other material's, passivant's or step's energy was checked."], "members": [{"member": "a dangling bond on Si, backed by three Si (a centre of the Pb family), at H121, 0.9 Å into the Si from interface 1, Si(110) under SiO₂", "note": "In HSE06 and r²SCAN the H that is given off ends bonded to Si112, and not as a free atom.", "HSE06": 1.23, "HISS": 1.3, "LC-ωPBE": 1.42, "r²SCAN": 1.18, "r²SCAN+rVV10": 1.17, "RPBE": 1.17}, {"member": "a dangling bond on Si, backed by two O and one Si, at H123, 1.4 Å into the amorphous SiO₂ from interface 1, Si(110) under SiO₂", "HSE06": 0.69, "HISS": 0.91, "LC-ωPBE": 1.07, "r²SCAN": 0.63, "r²SCAN+rVV10": 0.63, "RPBE": 0.35}], "agreement": {"margin": 0.05, "all methods": {"on_each_member's_sign": {"agree": 2, "disagree": 0}, "on_each_pair's_order": {"agree": 1, "disagree": 0}}, "HISS against HSE06": {"on_each_member's_sign": {"agree": 2, "disagree": 0}, "on_each_pair's_order": {"agree": 1, "disagree": 0}, "mean_difference": 0.145, "mean_absolute_difference_as_percent_of_the_mean_size": 15.1, "mean_absolute_difference_in_changes_between_members_as_percent_of_their_mean_size": 27.8}, "LC-ωPBE against HSE06": {"on_each_member's_sign": {"agree": 2, "disagree": 0}, "on_each_pair's_order": {"agree": 1, "disagree": 0}, "mean_difference": 0.285, "mean_absolute_difference_as_percent_of_the_mean_size": 29.7, "mean_absolute_difference_in_changes_between_members_as_percent_of_their_mean_size": 35.2}, "r²SCAN against HSE06": {"on_each_member's_sign": {"agree": 2, "disagree": 0}, "on_each_pair's_order": {"agree": 1, "disagree": 0}, "mean_difference": -0.055, "mean_absolute_difference_as_percent_of_the_mean_size": 5.7, "mean_absolute_difference_in_changes_between_members_as_percent_of_their_mean_size": 1.9}, "r²SCAN+rVV10 against HSE06": {"on_each_member's_sign": {"agree": 2, "disagree": 0}, "on_each_pair's_order": {"agree": 1, "disagree": 0}, "mean_difference": -0.06, "mean_absolute_difference_as_percent_of_the_mean_size": 6.2, "mean_absolute_difference_in_changes_between_members_as_percent_of_their_mean_size": 0.0}, "RPBE against HSE06": {"on_each_member's_sign": {"agree": 2, "disagree": 0}, "on_each_pair's_order": {"agree": 1, "disagree": 0}, "mean_difference": -0.2, "mean_absolute_difference_as_percent_of_the_mean_size": 20.8, "mean_absolute_difference_in_changes_between_members_as_percent_of_their_mean_size": 51.9}}}, {"quantity": "the reaction energy, in eV", "methods_and_checks": ["Plane-wave PAW DFT, with waves that fade out about a cutoff of 510 eV and end at 561, the one k-point (¼, ¼, ¼) and 0.01 eV of Gaussian smearing. A learned potential proposed each route, and r²SCAN and HSE06 each relaxed its ends and its elastic band, unless a member's note says otherwise. The other hybrids are single points on HSE06's path, and the other functionals on r²SCAN's. Each member has its own lowest route, so the partner atoms can differ, as well as what the series changes. A route has a start and an end. Each is this route's own local minimum, with the reactants or the products side by side, and their lowest form can lie well under it. A site alone was relaxed once from the clean stack's structure, with no search for lower forms. Against 10 measured activation energies of H₂'s reaction with dangling bonds and of the H's loss, with zero-point terms, HSE06 was 0.35 eV off on average (16% of their size). That missed our marks, but beat predicting no change between like cases. The others' mean misses were: HISS 0.36 eV (17%), r²SCAN 0.39 eV (18%). At the Si and Ge of a channel, its barriers counted from H₂ in the gas were on average 0.33 eV too low (21%), and its energies to free an H atom 0.48 eV too high (18%). Some of the measured barriers count from H₂ dissolved in the oxide, which could move that first error by 0.1 eV (6%) either way. Those are all in Si, SiGe, SiC or SiO₂, and no other material's, passivant's or step's energy was checked."], "members": [{"member": "a dangling bond on Si, backed by three Si (a centre of the Pb family), at H121, 0.9 Å into the Si from interface 1, Si(110) under SiO₂", "note": "In HSE06 and r²SCAN the H that is given off ends bonded to Si112, and not as a free atom.", "HSE06": -0.97, "HISS": -1.0, "LC-ωPBE": -1.04, "r²SCAN": -1.0, "r²SCAN+rVV10": -1.0, "RPBE": -0.96}, {"member": "a dangling bond on Si, backed by two O and one Si, at H123, 1.4 Å into the amorphous SiO₂ from interface 1, Si(110) under SiO₂", "HSE06": -0.01, "HISS": -0.12, "LC-ωPBE": -0.2, "r²SCAN": -0.03, "r²SCAN+rVV10": -0.03, "RPBE": 0.14}], "agreement": {"margin": 0.05, "all methods": {"on_each_member's_sign": {"agree": 1, "disagree": 1}, "on_each_pair's_order": {"agree": 1, "disagree": 0}}, "HISS against HSE06": {"on_each_member's_sign": {"agree": 1, "disagree": 0, "too_close_to_tell": 1}, "on_each_pair's_order": {"agree": 1, "disagree": 0}, "mean_difference": -0.07, "mean_absolute_difference_as_percent_of_the_mean_size": 14.3, "mean_absolute_difference_in_changes_between_members_as_percent_of_their_mean_size": 8.3}, "LC-ωPBE against HSE06": {"on_each_member's_sign": {"agree": 1, "disagree": 0, "too_close_to_tell": 1}, "on_each_pair's_order": {"agree": 1, "disagree": 0}, "mean_difference": -0.13, "mean_absolute_difference_as_percent_of_the_mean_size": 26.5, "mean_absolute_difference_in_changes_between_members_as_percent_of_their_mean_size": 12.5}, "r²SCAN against HSE06": {"on_each_member's_sign": {"agree": 1, "disagree": 0, "too_close_to_tell": 1}, "on_each_pair's_order": {"agree": 1, "disagree": 0}, "mean_difference": -0.025, "mean_absolute_difference_as_percent_of_the_mean_size": 5.1, "mean_absolute_difference_in_changes_between_members_as_percent_of_their_mean_size": 1.0}, "r²SCAN+rVV10 against HSE06": {"on_each_member's_sign": {"agree": 1, "disagree": 0, "too_close_to_tell": 1}, "on_each_pair's_order": {"agree": 1, "disagree": 0}, "mean_difference": -0.025, "mean_absolute_difference_as_percent_of_the_mean_size": 5.1, "mean_absolute_difference_in_changes_between_members_as_percent_of_their_mean_size": 1.0}, "RPBE against HSE06": {"on_each_member's_sign": {"agree": 1, "disagree": 0, "too_close_to_tell": 1}, "on_each_pair's_order": {"agree": 1, "disagree": 0}, "mean_difference": 0.08, "mean_absolute_difference_as_percent_of_the_mean_size": 16.3, "mean_absolute_difference_in_changes_between_members_as_percent_of_their_mean_size": 14.6}}}, {"quantity": "the top's height over the separated reactants, with the site neutral, any molecule in the gas and any carrier at the band edge of Si, in eV", "methods_and_checks": ["Plane-wave PAW DFT, with waves that fade out about a cutoff of 510 eV and end at 561, the one k-point (¼, ¼, ¼) and 0.01 eV of Gaussian smearing. A learned potential proposed each route, and r²SCAN and HSE06 each relaxed its ends and its elastic band, unless a member's note says otherwise. The other hybrids are single points on HSE06's path, and the other functionals on r²SCAN's. Each member has its own lowest route, so the partner atoms can differ, as well as what the series changes. A route has a start and an end. Each is this route's own local minimum, with the reactants or the products side by side, and their lowest form can lie well under it. A site alone was relaxed once from the clean stack's structure, with no search for lower forms. Against 10 measured activation energies of H₂'s reaction with dangling bonds and of the H's loss, with zero-point terms, HSE06 was 0.35 eV off on average (16% of their size). That missed our marks, but beat predicting no change between like cases. The others' mean misses were: HISS 0.36 eV (17%), r²SCAN 0.39 eV (18%). At the Si and Ge of a channel, its barriers counted from H₂ in the gas were on average 0.33 eV too low (21%), and its energies to free an H atom 0.48 eV too high (18%). Some of the measured barriers count from H₂ dissolved in the oxide, which could move that first error by 0.1 eV (6%) either way. Those are all in Si, SiGe, SiC or SiO₂, and no other material's, passivant's or step's energy was checked."], "members": [{"member": "a dangling bond on Si, backed by three Si (a centre of the Pb family), at H121, 0.9 Å into the Si from interface 1, Si(110) under SiO₂", "note": "In HSE06 and r²SCAN the H that is given off ends bonded to Si112, and not as a free atom.", "HSE06": 1.38, "HISS": 1.39, "LC-ωPBE": 1.52, "r²SCAN": 1.05, "r²SCAN+rVV10": 0.75, "RPBE": 1.85}, {"member": "a dangling bond on Si, backed by two O and one Si, at H123, 1.4 Å into the amorphous SiO₂ from interface 1, Si(110) under SiO₂", "HSE06": 1.32, "HISS": 1.36, "LC-ωPBE": 1.53, "r²SCAN": 0.99, "r²SCAN+rVV10": 0.7, "RPBE": 1.76}], "agreement": {"margin": 0.05, "all methods": {"on_each_member's_sign": {"agree": 2, "disagree": 0}, "on_each_pair's_order": {"agree": 0, "disagree": 0, "too_close_to_tell": 1}}, "HISS against HSE06": {"on_each_member's_sign": {"agree": 2, "disagree": 0}, "on_each_pair's_order": {"agree": 0, "disagree": 0, "too_close_to_tell": 1}, "mean_difference": 0.025, "mean_absolute_difference_as_percent_of_the_mean_size": 1.9, "mean_absolute_difference_in_changes_between_members_as_percent_of_their_mean_size": 50.0}, "LC-ωPBE against HSE06": {"on_each_member's_sign": {"agree": 2, "disagree": 0}, "on_each_pair's_order": {"agree": 0, "disagree": 0, "too_close_to_tell": 1}, "mean_difference": 0.175, "mean_absolute_difference_as_percent_of_the_mean_size": 13.0, "mean_absolute_difference_in_changes_between_members_as_percent_of_their_mean_size": 116.7}, "r²SCAN against HSE06": {"on_each_member's_sign": {"agree": 2, "disagree": 0}, "on_each_pair's_order": {"agree": 1, "disagree": 0}, "mean_difference": -0.33, "mean_absolute_difference_as_percent_of_the_mean_size": 24.4, "mean_absolute_difference_in_changes_between_members_as_percent_of_their_mean_size": 0.0}, "r²SCAN+rVV10 against HSE06": {"on_each_member's_sign": {"agree": 2, "disagree": 0}, "on_each_pair's_order": {"agree": 0, "disagree": 0, "too_close_to_tell": 1}, "mean_difference": -0.625, "mean_absolute_difference_as_percent_of_the_mean_size": 46.3, "mean_absolute_difference_in_changes_between_members_as_percent_of_their_mean_size": 16.7}, "RPBE against HSE06": {"on_each_member's_sign": {"agree": 2, "disagree": 0}, "on_each_pair's_order": {"agree": 1, "disagree": 0}, "mean_difference": 0.455, "mean_absolute_difference_as_percent_of_the_mean_size": 33.7, "mean_absolute_difference_in_changes_between_members_as_percent_of_their_mean_size": 50.0}}}]}